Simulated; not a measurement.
{"film": "amorphous In–Ga–Zn oxide (In:Ga:Zn = 4:2:3)", "defect": "one added H", "method": "Plane-wave PAW DFT in VASP 6.6.1, with the potentials In_d, Ga_d_GW, Zn, O and H, at 450 eV, in a periodic amorphous cell of about 72 metal atoms, made self-consistent at the one k-point (¼, ¼, ¼). Each run begins with a rough one in PBEsol, which in a charged cell gives a BRMIX warning, as it starts from neutral atoms. Every run is a single point at a structure that r²SCAN relaxed in our DFT code, in a cell that a learned potential had quenched. A defect's structure is a minimum from a search about one site. It needn't be the lowest there, nor its charge the stable one. The cell has one defect for about 100 O, and a uniform background cancels any charge. Its O are matched to the perfect film's by the least movement, which also names any vacant site, and a distance from the defect is from the nearest of that site and its H. r²SCAN and LAK are meta-GGAs, and HSE06 is a screened hybrid. A shift is a core electron's binding energy, as XPS sees it, less its element's mean in the perfect cell. An initial-state shift has no hole, and is that of the depth of r²SCAN's 1s level, for the metals too. A shift with the hole comes from the cost in total energy of taking an electron from one atom's O 1s, In 3d, Ga 2p or Zn 2p shell and out of the cell, while the valence electrons relax, without spin, and the atoms and the other core electrons are held. That cost less the 1s level's depth is set against its mean over eight O, or two atoms of that metal, drawn at random from the perfect cell, and the difference is added to the initial-state shift. A defect's cell is aligned with the perfect one on the levels of the half of the atoms that lie furthest from the defect. The atoms described are any hydroxyl's O, the nearest metal to any H on metal and, where electrons are trapped, the nearby metal or pair of metals whose spheres gain most s electrons in r²SCAN. Beside an H, those must also match the metals that hold the electrons in our DFT code. If that leaves no O or no metal, the most changed one is added, which is that within 4 Å whose 1s level the defect moves most, up or down. In, Ga and Zn count as bonded to O within 2.65, 2.35 and 2.5 Å, and to H within 2.45, 2.2 and 2.25, and H to O within 1.3.", "film's_making": "The film is modelled by 6 cubic, periodic and stoichiometric cells of 168 atoms, with no surface and no hydrogen of their own. A learned potential cooled each from a melt, at 10 K/ps from 1,900 to 700 K, at no pressure. 2 more of this film's cells were dropped for beginning to crystallise. r²SCAN relaxed the cells to zero pressure, though a cube keeps a shear stress of about 1 GPa, and aged them: it put a vacancy (neutral, and +2) or a proton at each O, or a hydride beside each metal atom, relaxed, undid that and relaxed again, and kept any form that was over 0.04 eV lower with no O–O or metal–metal bond. A wider search can still find lower ones. A sputtered or ALD film isn't made so, and its structure may differ.", "known_errors": "An initial-state shift can have the wrong sign beside a defect: in our first 450 or so defects, r²SCAN's hole added 0.4 to 1.0 eV at a hydroxyl, and took 0.3 to 1.0 eV from a metal with trapped electrons, 0.2 ± 0.1 from a hydride's metal and 0.1 ± 0.2 from an O beside a vacancy. Beside a charged defect that was alone, with no free carriers, the shifts would be roughly 0.2 eV higher for each positive charge and lower for each negative one, which can be 100% of them, and that isn't added. The few drawn atoms leave the zero of the shifts with a hole unsure by about 0.04 eV, or 8% of a shift of 0.5 eV. In five defects' cells, a cutoff of 600 eV or four k-points moved r²SCAN's shifts by at most 0.01 eV, or 2% of their mean size. Between gases, such shifts were within about 5% of those of PySCF with all electrons, though each metal had only two or three gases. No larger cell was tried, and no second code has repeated a film.", "lab_check": "Against hydroxyls' measured O 1s shifts in eight crystalline hydroxides and oxyhydroxides, r²SCAN's were 14% (0.16 eV) off on average, mostly too small, which passes our bar of 25%. LAK's and HSE06's were 12% off. In amorphous InGaZnO₄, ZnGa₂O₄ and ZnAl₂O₄, seven separations of O 1s from a metal's line, less the same in that metal's own oxide, were 92% (0.23 eV) off in r²SCAN, which misses that bar, though the sources themselves scatter by 0.1 to 0.3 eV. The shifts of metal–metal bonds in GaSe and InSe had the right sign and were 33% too small, but are too few for a test. No shift at a vacancy or a hydride was checked.", "series": "XPS shifts: added H atoms in amorphous In–Ga–Zn oxide (In:Ga:Zn = 4:2:3)", "cell": {"name": "cell 5, site 72", "atoms_with_no_defect": "In32 Ga16 Zn24 O96", "side_Å": 12.91, "film's_density_g/cm³": 6.04}, "charge": "−1", "hydrogen_is": "H on metal", "atoms_within_4_Å_of_the_defect_or_described_below,_by_their_numbers_in_this_cell,_xyz_in_Å": "H 168: 0.00 0.00 0.00; Zn 66: -1.71 0.05 0.44; In 1: 1.60 -0.96 -0.03; O 101: 2.00 0.57 1.58; O 87: -2.18 0.81 -1.25; O 159: -1.23 0.09 2.40; O 112: 0.72 -2.00 -1.67; O 140: -1.77 -2.09 0.39; O 72: 2.49 0.24 -1.48; Zn 62: 0.23 -0.51 -2.90; O 165: 0.95 -2.18 1.89; Zn 52: -1.00 -1.86 2.24; In 24: 0.51 1.22 2.86; O 144: -0.17 2.79 1.63; Zn 53: -0.55 -3.16 -0.66; O 139: 0.37 1.40 -3.01; In 11: 1.92 2.27 -1.80; O 138: 0.14 3.60 -1.10; In 14: -1.62 2.12 -2.81; Ga 41: 0.95 3.81 0.57; O 137: -3.82 -0.28 1.03; O 125: 3.54 -1.63 0.81; O 116: 2.55 3.07 0.08", "about_this_form": ["This form came from a search for H on metal, which usually isn't the lowest at this charge: in r²SCAN a hydroxyl beside a metal–metal bond is often lower."], "atoms": [{"line": "O 1s of atom 112", "is": "the most changed O within 4 Å", "neighbours_(and_how_many_O_each_metal_has)": "Zn at 1.93 Å (4 O), Zn at 1.99 Å (4 O), Zn at 2.00 Å (4 O), In at 2.14 Å (5 O)", "from_the_defect_Å": 2.71, "in_the_perfect_film": "Zn at 2.00 Å (4 O), Zn at 2.00 Å (4 O), Zn at 2.01 Å (4 O), In at 2.08 Å (5 O)", "moved_from_there_Å": 0.09, "initial-state_shift_in_r²SCAN_eV": 0.09, "of_which_the_change_from_the_perfect_film_eV": -0.43, "shift_with_the_hole_eV": {"r²SCAN": -0.02, "LAK": -0.06, "HSE06": -0.07}}, {"line": "Zn 2p of atom 66", "is": "the nearest metal to an H on metal", "neighbours": "O at 1.91, 2.02, 2.14 and 2.22 Å; H at 1.76 Å; nearest metal Zn at 2.72 Å", "from_the_defect_Å": 1.76, "in_the_perfect_film": "O at 1.88, 1.94, 2.04 and 2.15 Å; nearest metal Zn at 2.78 Å", "moved_from_there_Å": 0.29, "initial-state_shift_in_r²SCAN_eV": -0.08, "of_which_the_change_from_the_perfect_film_eV": -0.25, "shift_with_the_hole_eV": {"r²SCAN": -0.35, "LAK": -0.39, "HSE06": -0.41}}], "other_atoms_within_4_Å": {"columns": "the atom (and its neighbours), its distance from the defect in Å, its initial-state shift in r²SCAN, and the change in that from the perfect film, in eV", "rows": ["In 1 (5 O and 1 H, was 5 O) 1.87 -0.11 -0.51", "O 101 (In4) 2.61 0.12 -0.23", "O 87 (In2Zn) 2.64 -0.59 -0.26", "O 159 (In2Zn2) 2.70 -0.11 -0.27", "O 140 (Zn4) 2.77 -0.26 -0.15", "O 72 (In3) 2.91 -0.56 -0.16", "Zn 62 (4 O) 2.95 -0.17 -0.06", "O 165 (In2GaZn) 3.04 0.23 -0.23", "Zn 52 (4 O) 3.08 -0.32 -0.14", "In 24 (5 O) 3.16 -0.31 -0.12", "O 144 (InGa2) 3.24 -0.23 -0.04", "Zn 53 (4 O) 3.27 -0.25 -0.07", "O 139 (In2Zn2) 3.34 -0.16 -0.08", "In 11 (6 O) 3.48 0.04 -0.05", "O 138 (InGa2) 3.76 -0.14 0.02", "In 14 (5 O) 3.87 -0.09 -0.08", "Ga 41 (4 O) 3.97 -0.25 0.02", "O 137 (GaZn2) 3.97 -0.43 -0.15", "O 125 (In3) 3.98 -0.44 -0.25", "O 116 (In2Ga) 4.00 0.09 -0.03"]}, "initial-state_shifts_in_r²SCAN_of_the_cell's_96_O": {"mean_change_from_the_perfect_film_of_the_13_within_4_Å_eV": -0.17, "greatest_eV": {"here": 1.44, "at_the_same_sites_in_the_perfect_film": 1.41}, "number_over_+0.8_eV": {"here": 1, "at_the_same_sites_in_the_perfect_film": 3}}, "rough_addition_to_the_shifts_beside_the_defect_if_it_were_alone,_with_no_background_or_free_carriers,_as_a_point_charge_in_the_film's_calculated_static_permittivity_eV": -0.2, "mean_seconds_for_one_hole_on_16_vCPUs,_with_the_last_two_starting_from_r²SCAN's_orbitals": {"the start in PBEsol": 234, "r²SCAN": 386, "LAK": 523, "HSE06": 2531}, "run_times": ["r²SCAN ground state, with core levels and field gradients, in VASP, 2 runs (168 to 169 atoms): 466 to 657 s each on 16 vCPUs (AMD EPYC).", "single points with a core hole in r²SCAN, then LAK, then HSE06, in VASP, 2 runs (169 atoms): 3,607 to 3,745 s each on 16 vCPUs (AMD EPYC).", "LAK ground state, with core levels and field gradients, in VASP (169 atoms): 940 s on 16 vCPUs (AMD EPYC).", "HSE06 ground state, with core levels and field gradients, in VASP (169 atoms): 2,703 s on 16 vCPUs (Intel Xeon)."]}